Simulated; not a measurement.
{"formula": "FePS3", "space_group": "C2/m", "property": "relaxed structure and ground state", "method": {"name": "r²SCAN", "program": "dft", "in_general": "The crystal is relaxed with density functional theory in a plane-wave PAW code, using r²SCAN, a meta-GGA functional, with spin. DFT starts from a learned potential's guess (PET-MAD or PET-OMat) where that lies near the starting structure, and from the starting structure too where the guess goes far. A few collinear magnetic orders are tried wherever a moment survives, and the relaxation keeps the starting symmetry unless such an order lowers it. All this is at 0 K, for perfectly ordered crystals, without zero-point energy, spin–orbit coupling, a Hubbard U or long-range dispersion forces."}, "structure": {"cell": {"a": 5.907, "b": 10.334, "c": 6.949, "beta": 106.64}, "sites": [["Fe", "4g", 0, 0.1744, 0], ["P", "4i", 0.4487, 0, 0.8359], ["S", "4i", 0.24, 0, 0.2324], ["S", "8j", 0.2434, 0.334, 0.2379]], "relaxed_in": "r²SCAN", "starting_structure": "a measured one from the Crystallography Open Database", "before_relaxation": {"space_group": "C2/m", "cell": {"a": 5.934, "b": 10.28, "c": 6.772, "beta": 107.2}, "sites": [["Fe", "4g", 0, 0.1672, 0], ["P", "4i", 0.4429, 0, 0.8292], ["S", "4i", 0.2508, 0, 0.2474], ["S", "8j", 0.2481, 0.3341, 0.2479]]}}, "values": {"volume_Å3_per_atom": 20.32, "density_g_per_cm3": 2.99, "formation_energy_eV_per_atom": -0.414, "cohesive_energy_eV_per_atom": 3.8, "band_gap_eV": 0.6, "least_direct_gap_eV": 0.63, "magnetic_order": "antiferromagnetic", "net_spin_moment_μB_per_formula_unit": 0.0, "largest_atomic_spin_moment_μB": 3.43}, "measured": ["Measured at an unlisted temperature: a = 5.934 Å, b = 10.280 Å, c = 6.772 Å and β = 107.20° (Klingen et al., Zeitschrift für anorganische und allgemeine Chemie 401, 97, 1973; COD 1527654). The relaxed volume is 3.0% larger. In the measured cell, the relaxed fractional coordinates put every atom within 0.11 Å of its measured place."], "notes_on_the_results": {"notes": ["Relaxed FePS₃: space group C2/m, 10 atoms in the primitive cell, 20.32 Å³ per atom, 2.99 g/cm³", "Neighbours: Fe has 6 S (2 at 2.48, 2 at 2.54 and 2 at 2.56 Å) [FeS₆ octahedron, angles 84 to 97°]. P has 3 S (1 at 2.03 and 2 at 2.04 Å) and 1 P at 2.19 Å. S1 has 1 P at 2.03 Å and 2 Fe at 2.56 Å. S2 has 1 P at 2.04 Å and 2 Fe at 2.48 and 2.54 Å. The shortest Fe–Fe distance is 3.34 Å.", "The strongest bonds, judged by their lengths, form layers, and the shortest contact between those is S–S at 4.02 Å.", "DFT ends in this structure both from the starting structure and from a learned potential's guess.", "Formation energy: −0.414 eV per atom, from ferromagnetic bcc Fe (space group Im-3m), black P (space group Cmce; measured enthalpies usually start from red P or else from white P, which lies higher) and orthorhombic S₈ (space group Fddd).", "Magnetism: antiferromagnetic, with no net moment. Spins are opposed in half of the Fe–Fe pairs at 3.34 Å and in none at 3.60 Å. The spins form (110) layers 1.7 to 3.2 Å apart, two up and two down. The moments within atomic spheres, whose radii are about 0.4 of each atom's shortest bond and so grow with it, are Fe ±3.43; S1 ±0.05; S2 ±0.06 and 0.00 μB.", "This is the lowest state found from 13 collinear starts. On the structure to which parallel spins first relaxed, rougher runs with fewer k-points give the states these energies in meV per Fe, by the share of Fe–Fe pairs that are opposed: half at 3.41 Å, none at 3.45 Å and 3/4 at 6.96 Å, −42; this order (half at 3.41 Å, none at 3.45 Å and 1/4 at 6.96 Å), −42; none at 3.41 Å, all at 3.45 Å and none at 6.96 Å, −40; none at 3.41 Å, all at 3.45 Å and all at 6.96 Å, −38; parallel, 0; all at 3.41 Å, all at 3.45 Å and half at 6.96 Å, +4.0. With each relaxed and with the full k-points, this state lies 26 meV per Fe below parallel spins. The list leaves out further states, from −2.1 up. In the list, the state at 0 is a metal.", "Parallel spins gain 22 meV per Fe by a distortion that changes the crystal's symmetry, to which an opposed order led, and the comparison allows for that.", "This order strains the crystal by up to 0.2% and shifts atoms by up to 0.02 Å, which is averaged out in the structure above.", "Band gap (r²SCAN): 0.60 eV, indirect. The least direct gap is 0.63 eV. That is in the zone of the magnetic cell, which is twice as large as the crystal's primitive cell and folds its bands."]}, "run_times": {"this_calculation": ["r²SCAN single point, 3 runs (10 atoms): from 8 s (180 k-points, light settings) to 21 s (48 k-points, spin-polarised) on 4 vCPUs, summing to 49 s.", "r²SCAN single point, 11 runs (spin-polarised, light settings): from 6 s (20 atoms, 96 k-points) to 36 s (20 atoms, 90 k-points) on 16 vCPUs, summing to 2.8 min.", "r²SCAN relaxation, 3 runs (10 atoms, spin-polarised): from 2.5 min (80 k-points, 12 steps) to 3.1 min (200 k-points, 13 steps) on 16 vCPUs, summing to 8.3 min.", "r²SCAN relaxation, 7 runs (spin-polarised): from 8 s (10 atoms, 48 k-points, 9 steps) to 74 s (20 atoms, 120 k-points, 9 steps) on 16 vCPUs, summing to 4.2 min.", "r²SCAN single point, 8 runs (spin-polarised): from 8 s (10 atoms, 192 k-points, light settings) to 59 s (10 atoms, 180 k-points, light settings) on 16 vCPUs, summing to 3.4 min.", "r²SCAN single point with band energies, 3 runs (20 atoms, 120 k-points, spin-polarised): from 17 s (bands at 15 k-points) to 63 s (bands at 201 k-points) on 16 vCPUs, summing to 1.9 min.", "Together these used 5.6 vCPU-hours."]}}